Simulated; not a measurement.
{"formula": "Ta3Co3N", "space_group": "Fd-3m", "property": "magnetic moments under pressure", "method": {"name": "r²SCAN, from cells of slightly less and more volume with the shape and atoms relaxed, at 0 K", "program": "dft", "known_error": "In our tests of r²SCAN on three strongly magnetic metals, the net moment's fall with pressure was within 12% of the measured one in two of them, but three times too small in YFe₂, and in 29 crystals whose d ln m/d ln V was 1 or more, another meta-GGA found no magnetic order in half, and typically differed by a factor of two in the rest."}, "notes": ["The values leave out spin–orbit coupling.", "The remaining notes are on the crystal's structure and ground state.", "r²SCAN can give a metal moments that are too large, or that the real one lacks, and can choose the wrong order.", "r²SCAN puts the magnetic metals Cr, Fe and Co too low in energy beside many of their compounds, so this crystal's energy above the hull may be too high."], "structure": {"origin_choice": 2, "cell": {"a": 11.25}, "sites": [["Ta", "48f", 0.4306, 0.125, 0.125], ["Co", "16c", 0, 0, 0], ["Co", "32e", 0.2037, 0.2037, 0.2037], ["N", "16d", 0.5, 0.5, 0.5]], "relaxed_in": "r²SCAN", "starting_structure": "a calculated one from the Alexandria database"}, "values": {"log_moment_slope_with_log_volume": 1.79, "hydrostatic_bulk_modulus_GPa": 240}, "ground_state": {"method": "r²SCAN", "program": "dft", "energy_above_hull_meV_per_atom": 39, "magnetic_order": "ferromagnetic"}, "notes_on_the_results": {"notes": ["With 2% less and more volume (steps of 0.02 in ln V), and the shape and atoms relaxed, in the same magnetic order, the pressure changes by +4.96 and −4.63 GPa, which is a bulk modulus of 240 GPa.", "The integral of the spin density's size, which is 0.83 μB per atom, changes by −3.93% when squeezed and by +3.24% when stretched, so d ln m/d ln V is 1.79. The net moment changes by −0.192 and +0.125 μB per formula unit."]}, "run_times": {"this_property": ["r²SCAN relaxation in a fixed cell, 3 runs (28 atoms, 7×7×7 k-mesh, spin-polarised): from 32 s to 39 s (both of those: 3 steps) on 16 vCPUs (AMD EPYC), summing to 1.8 min."]}}